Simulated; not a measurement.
{"formula": "AcOsH5", "space_group": "Cmcm", "property": "electric field gradients and quadrupole couplings", "method": {"name": "r²SCAN", "program": "dft", "known_error": "These runs use's own PAW data, which differ from the ground state's."}, "notes": ["The gradients are for atoms at rest. Vzz is the tensor's principal value of largest size. A coupling is the size of eQVzz/h, for the isotope's tabulated quadrupole moment Q (Stone, IAEA, INDC(NDS)-0833, 2021). A site's number counts its element's sites in the structure's order.", "Spin–orbit coupling is left out, which can move the gradients at and beside Os. In our tests it moved some heavy elements' by next to nothing, and Bi's in Bi₂Se₃ by over half.", "We haven't compared a gradient at Ac and Os with measurement, so the known error doesn't cover it.", "Our tests had no ²H.", "The remaining notes are on the crystal's structure and ground state.", "The gap in r²SCAN is typically 20 to 30% too narrow, by our tests.", "With spin–orbit coupling a gap in r²SCAN is usually too narrow, so it needn't be nearer the real one than the gap without."], "caution": "Some of these results are doubtful; see the notes after them.", "structure": {"cell": {"a": 5.207, "b": 8.818, "c": 6.591}, "sites": [["Ac", "4c", 0, 0.3393, 0.25], ["Os", "4a", 0, 0, 0], ["H", "4c", 0, 0.9126, 0.25], ["H", "16h", 0.2409, 0.12, 0.0668]], "relaxed_in": "r²SCAN", "starting_structure": "a guess, made by putting other elements into another crystal's structure, and relaxing or resizing it with learned potentials"}, "values": {"sites": {"Ac": {"Vzz_1e21_V_per_m2": -11.7, "asymmetry": 0.9}, "Os": {"Vzz_1e21_V_per_m2": 47.4, "asymmetry": 0.06, "Vzz_axis": "at 82° to the line to its nearest atom, an H", "isotope": "189Os", "quadrupole_coupling_size_MHz": 985, "highest_NQR_line_MHz": 493}, "H1": {"Vzz_1e21_V_per_m2": 0.82, "asymmetry": 0.2, "isotope": "2H", "quadrupole_coupling_size_MHz": 0.057, "highest_NQR_line_MHz": 0.045}, "H2": {"Vzz_1e21_V_per_m2": 1.09, "asymmetry": 0.29, "isotope": "2H", "quadrupole_coupling_size_MHz": 0.075, "highest_NQR_line_MHz": 0.062}}}, "ground_state": {"method": "r²SCAN", "program": "dft", "energy_above_hull_meV_per_atom": 0, "magnetic_order": "none"}, "notes_on_the_results": {"notes": ["Among the atoms of Os, Vzz lies along 2 different directions.", "By Löwdin's projections in the DFT code, Os's d orbitals hold 7.13 electrons, and dxy + dx²−y² − (dxz + dyz)/2 − dz² is +0.13, with z along the axis of Vzz. These counts move charge from anions to cations, so they compare only between sites with like neighbours, and to about 0.03 electron. A positive imbalance makes Vzz more positive, but uneven p orbitals, which aren't counted, often outweigh it.", "Where the asymmetry is near 1, Vzz's sign and axis say little."]}, "run_times": {"this_property": ["r²SCAN single point with electric field gradients (14 atoms, 240 k-points): 17 s on 4 vCPUs (Intel Xeon).", "r²SCAN single point (14 atoms, 240 k-points): 14 s on 4 vCPUs (Intel Xeon).", "Together these used 2.1 vCPU-minutes."]}}